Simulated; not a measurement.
{"formula": "C16H12N4O2S", "space_group": "P-1", "property": "relaxed structure and formation energy", "method": {"name": "r²SCAN+rVV10", "program": "dft", "known_error": "On molecular and organic crystals with hydrogen in our tests, none with a Hubbard U, it put 14 formation energies 0.1 eV per atom below their measured enthalpies, and made volumes 5% too small, on average. Its competing phases and elements may have used any of our builds. Put on one zero, their energies agreed within 0.13 meV per atom in nine of ten, but about one magnetic run in fifty ended in another state."}, "notes": ["The hull is built from a list of measured and predicted phases of these elements, in the same method. Most of those were relaxed by a learned potential and then loosely by DFT, which in a few left the potential's cell as it was.", "The formation energy leaves out zero-point energy, which matters with so much hydrogen.", "The cohesive energy is relative to free atoms, and not to free molecules.", "An organic compound can lie far above the hull and still keep, since its bonds change only over high barriers.", "The groups are judged by their atoms' distances, and leave out bonds to metals.", "A label such as C1 counts that element's sites, in the structure's order.", "The formation energy is relative to graphite, H₂ molecules, O₂ molecules, N₂ molecules and orthorhombic S₈.", "Our list of phases has no other structure of this formula, so none was compared."], "caution": "Some of these results are doubtful; see the notes after them.", "values": {"formation_energy_eV_per_atom": 0.055, "energy_above_hull_meV_per_atom": 375, "cohesive_energy_eV_per_atom": 5.07, "band_gap_eV": 0.85, "gap_is_direct": true, "least_direct_gap_eV": 0.85, "density_g_per_cm3": 1.54, "volume_Å3_per_atom": 9.96, "magnetic_order": "none", "covalent_groups_of_non_metals_per_formula_unit": {"C16H12N4O2S": 1}, "dimensions_of_bonding": 0, "is_polar": false, "nearest_neighbours_Å": {"C–H": 1.08, "C–C": 1.22, "O–N": 1.23, "C–N": 1.34, "N–S": 1.61}, "neighbours": {"C1, C2, C3, C5, C12 and C14": "1 H at 1.08 Å and 2 C at 1.37 to 1.42 Å (C–C–C 121 to 122°)", "C4 and C11": "3 C at 1.39 to 1.43 Å", "C6, C13, C15 and C16": "1 N at 1.34 to 1.43 Å and 2 C at 1.38 to 1.44 Å", "C7 and C9": "2 C (1 at 1.22 and 1 at 1.39 Å) (177° apart)", "C8 and C10": "3 H at 1.09 to 1.10 Å and 1 N at 1.45 to 1.46 Å", "H1, H2, H3, H4, H5, H6, H7, H8, H9, H10, H11 and H12": "1 C at 1.08 to 1.10 Å", "O1 and O2": "1 N at 1.23 to 1.24 Å", "N1": "3 C (1 at 1.35, 1 at 1.45 and 1 at 1.46 Å)", "N2 and N3": "1 C at 1.34 Å and 1 S at 1.61 to 1.62 Å (C–N–S 107°)", "N4": "2 O at 1.23 and 1.24 Å (123° apart) and 1 C at 1.43 Å", "S": "2 N at 1.61 and 1.62 Å (100° apart)"}, "lowest_mixture_of_other_formulas": [{"formula": "C", "share_of_atoms": 0.419}, {"formula": "NH4CH2O2N", "space_group": "Ibam", "share_of_atoms": 0.314, "formation_energy_eV_per_atom": -0.731, "structure_is_from": "the Materials Project"}, {"formula": "(NH4)2S", "space_group": "Fm-3m", "share_of_atoms": 0.183, "formation_energy_eV_per_atom": -0.377, "structure_is_from": "OQMD"}, {"formula": "C3H6N6", "space_group": "P2_1/c", "share_of_atoms": 0.048, "formation_energy_eV_per_atom": -0.23}, {"formula": "(NH4)2S5", "space_group": "P2_1/c", "share_of_atoms": 0.036, "formation_energy_eV_per_atom": -0.3, "structure_is_from": "the Materials Project"}], "energy_above_that_mixture_meV_per_atom": 375}, "structure": {"cell": {"a": 6.987, "b": 8.205, "c": 12.666, "alpha": 81.79, "beta": 76.62, "gamma": 84.22}, "sites": [["C", "2i", 0.0303, 0.0646, 0.1463], ["C", "2i", 0.044, 0.8689, 0.3431], ["C", "2i", 0.0358, 0.9711, 0.6561], ["C", "2i", 0.0477, 0.869, 0.7543], ["C", "2i", 0.1112, 0.9053, 0.1445], ["C", "2i", 0.1175, 0.801, 0.2433], ["C", "2i", 0.1338, 0.7082, 0.756], ["C", "2i", 0.1827, 0.5329, 0.3439], ["C", "2i", 0.2081, 0.567, 0.7635], ["C", "2i", 0.2495, 0.5703, 0.1396], ["C", "2i", 0.2825, 0.4036, 0.7747], ["C", "2i", 0.2912, 0.3147, 0.8767], ["C", "2i", 0.3512, 0.3156, 0.6817], ["C", "2i", 0.3616, 0.1498, 0.8873], ["C", "2i", 0.4298, 0.1463, 0.6917], ["C", "2i", 0.4313, 0.064, 0.798], ["H", "2i", 0.0233, 0.1419, 0.0702], ["H", "2i", 0.0477, 0.7935, 0.4201], ["H", "2i", 0.0301, 0.5178, 0.3888], ["H", "2i", 0.0945, 0.923, 0.5787], ["H", "2i", 0.1226, 0.5674, 0.1028], ["H", "2i", 0.1705, 0.8595, 0.0666], ["H", "2i", 0.2618, 0.5805, 0.3968], ["H", "2i", 0.2521, 0.413, 0.3247], ["H", "2i", 0.2438, 0.3767, 0.9494], ["H", "2i", 0.3118, 0.4448, 0.1557], ["H", "2i", 0.3603, 0.6409, 0.081], ["H", "2i", 0.3661, 0.0866, 0.9677], ["O", "2i", 0.4097, 0.1734, 0.2635], ["O", "2i", 0.4676, 0.8229, 0.9107], ["N", "2i", 0.1905, 0.6417, 0.242], ["N", "2i", 0.3486, 0.3781, 0.5786], ["N", "2i", 0.485, 0.0866, 0.5955], ["N", "2i", 0.4994, 0.1053, 0.1843], ["S", "2i", 0.4374, 0.2334, 0.5035]], "relaxed_in": "r²SCAN+rVV10", "before_relaxation": {"source": "a measured one from the Crystallography Open Database", "space_group": "P-1", "cell": {"a": 7.249, "b": 8.265, "c": 12.786, "alpha": 82.45, "beta": 75.21, "gamma": 83.98}, "sites": [["C", "2i", 0.0243, 0.0572, 0.1469], ["C", "2i", 0.0379, 0.8723, 0.342], ["C", "2i", 0.042, 0.9693, 0.6586], ["C", "2i", 0.0523, 0.8731, 0.7562], ["C", "2i", 0.1062, 0.8986, 0.1461], ["C", "2i", 0.1132, 0.8004, 0.2439], ["C", "2i", 0.1377, 0.7094, 0.7583], ["C", "2i", 0.182, 0.5373, 0.3448], ["C", "2i", 0.2072, 0.5716, 0.7659], ["C", "2i", 0.2513, 0.5663, 0.1425], ["C", "2i", 0.2824, 0.4054, 0.7773], ["C", "2i", 0.2925, 0.3207, 0.8763], ["C", "2i", 0.3515, 0.3181, 0.6832], ["C", "2i", 0.3642, 0.1558, 0.886], ["C", "2i", 0.4299, 0.1519, 0.6911], ["C", "2i", 0.4328, 0.0725, 0.7967], ["H", "2i", 0.02, 0.1204, 0.0797], ["H", "2i", 0.0427, 0.8102, 0.4093], ["H", "2i", 0.0478, 0.5231, 0.3821], ["H", "2i", 0.0912, 0.9241, 0.5916], ["H", "2i", 0.1394, 0.5599, 0.1139], ["H", "2i", 0.1585, 0.8552, 0.0787], ["H", "2i", 0.2431, 0.5874, 0.3914], ["H", "2i", 0.2485, 0.4304, 0.3292], ["H", "2i", 0.2496, 0.3754, 0.94], ["H", "2i", 0.31, 0.4559, 0.1564], ["H", "2i", 0.3443, 0.6322, 0.0892], ["H", "2i", 0.3648, 0.1012, 0.9561], ["O", "2i", 0.4048, 0.1625, 0.2666], ["O", "2i", 0.4728, 0.8323, 0.9057], ["N", "2i", 0.1919, 0.6423, 0.2437], ["N", "2i", 0.3498, 0.3801, 0.5814], ["N", "2i", 0.4868, 0.091, 0.5953], ["N", "2i", 0.4945, 0.0977, 0.188], ["S", "2i", 0.4396, 0.2355, 0.5056]]}}, "measured": ["Measured at 173 K: a = 7.249 Å, b = 8.265 Å, c = 12.786 Å, α = 82.45°, β = 75.21° and γ = 83.98° (Zeitschrift für Kristallographie - New Crystal Structures, 2020; COD 8105365). The relaxed volume is 4.8% smaller. In the measured cell, the relaxed fractional coordinates put every atom but H within 0.10 Å of its measured place, and every H within 0.21 Å. A measured place of H is often rough, above all where it was found with X-rays, which hardly see H and put it too near the atom that it is bonded to."], "notes_on_the_results": {"notes": ["DFT reaches this structure both by itself and after a learned potential has taken the relaxation's first steps. No distortion of lower symmetry was looked for, except any that an order of spins or orbitals brings, so the crystal may be unstable against one.", "The strongest bonds, judged by their lengths, form separate C₁₆H₁₂O₂N₄S groups, and the shortest contact between those is H–O at 2.30 Å. Between atoms other than H it is N–N at 2.93 Å.", "No moments survive from a start with parallel spins.", "The band gap is direct, at the zone-boundary point k = (0.5, 0.5, 0). Here k is in the reciprocal axes of the conventional cell.", "In our tests on crystals of molecules, so narrow a gap in r²SCAN+rVV10 was typically 25 to 40% narrower than HSE06's, which may itself be too narrow."]}, "run_times": {"relaxation_and_ground_state": ["The learned potential PET-MAD, first guess at the structure, which DFT may not use (70 atoms): 36 s on 4 vCPUs (AMD EPYC).", "r²SCAN+rVV10 single point, 2 runs (70 atoms, 18 k-points, spin-polarised): 21 to 22 s each on 16 vCPUs (Intel Xeon).", "r²SCAN+rVV10 relaxation, 5 runs (70 atoms): from 16 s (18 k-points, 2 steps) to 86 s (32 k-points, 10 steps) on 16 vCPUs (Intel Xeon), summing to 3.9 min.", "r²SCAN+rVV10 single point with band energies, 3 runs (70 atoms, 36 k-points): from 27 s (bands at 45 k-points) to 40 s (bands at 132 k-points) on 16 vCPUs (Intel Xeon), summing to 95 s.", "Together these used 1.7 vCPU-hours."]}}